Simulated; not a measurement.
{"formula": "Cs5NbO4F2", "space_group": "Amm2", "property": "electric field gradients and quadrupole couplings", "method": {"name": "r²SCAN+rVV10", "program": "dft", "known_error": "In our tests on 74 crystals, 83 quadrupole couplings of various elements lay typically 10% from the measured ones, and within 25% four times in five, though small ones can be far off."}, "notes": ["The gradients are for atoms at rest. Vzz is the tensor's principal value of largest size. A coupling is the size of eQVzz/h, for the isotope's tabulated quadrupole moment Q (Stone, IAEA, INDC(NDS)-0833, 2021). A site's number counts its element's sites in the structure's order.", "The remaining notes are on the crystal's structure and ground state.", "In a wide-gap oxide of Ti, V, Nb, Ta, Mo or W, the gap in r²SCAN+rVV10 is typically 0 to 15% below the measured edge of absorption, by our tests."], "caution": "Some of these results are doubtful; see the notes after them.", "values": {"sites": {"Cs1": {"Vzz_1e21_V_per_m2": 9.46, "asymmetry": 0.45, "isotope": "133Cs", "quadrupole_coupling_size_MHz": 0.784, "highest_NQR_line_MHz": 0.165}, "Cs2": {"Vzz_1e21_V_per_m2": 10.3, "asymmetry": 0.3, "isotope": "133Cs", "quadrupole_coupling_size_MHz": 0.855, "highest_NQR_line_MHz": 0.182}, "Nb": {"Vzz_1e21_V_per_m2": 0.88, "asymmetry": 0.85, "Vzz_axis": "along b", "isotope": "93Nb", "quadrupole_coupling_size_MHz": 6.79, "highest_NQR_line_MHz": 1.06}, "O1": {"Vzz_1e21_V_per_m2": 0.86, "asymmetry": 0.63, "isotope": "17O", "quadrupole_coupling_size_MHz": 0.534, "highest_NQR_line_MHz": 0.15}, "O2": {"Vzz_1e21_V_per_m2": 0.34, "asymmetry": 0.46, "isotope": "17O", "quadrupole_coupling_size_MHz": 0.213, "highest_NQR_line_MHz": 0.061}, "F": {"Vzz_1e21_V_per_m2": 0.97, "asymmetry": 0.54}}}, "structure": {"cell": {"a": 8.409, "b": 10.619, "c": 6.891}, "sites": [["Cs", "2a", 0, 0, 0], ["Cs", "8f", 0.2634, 0.1797, 0.4923], ["Nb", "2b", 0.5, 0, -0.0041], ["O", "4c", 0.3202, 0, 0.1522], ["O", "4e", 0.5, 0.1419, 0.8379], ["F", "4d", 0, 0.2266, 0.7517]], "relaxed_in": "r²SCAN+rVV10", "starting_structure": "a calculated one from the Alexandria database"}, "ground_state": {"method": "r²SCAN+rVV10", "program": "dft", "energy_above_hull_meV_per_atom": 28, "magnetic_order": "none"}, "notes_on_the_results": {"notes": ["By Löwdin's projections, Nb's d orbitals hold 3.25 electrons, and dxy + dx²−y² − (dxz + dyz)/2 − dz² is +0.01, with z along the axis of Vzz. These counts move charge from anions to cations, so they compare only between sites with like neighbours, and to about 0.03 electron. A positive imbalance makes Vzz more positive, but uneven p orbitals, which aren't counted, often outweigh it.", "Where the asymmetry is near 1, Vzz's sign and axis say little."]}, "run_times": {"this_property": ["r²SCAN+rVV10 single point with electric field gradients (12 atoms, 144 k-points): 50 s on 4 vCPUs (Intel Xeon).", "r²SCAN+rVV10 single point (12 atoms, 144 k-points): 70 s on 4 vCPUs (Intel Xeon).", "Together these used 8.0 vCPU-minutes."]}}